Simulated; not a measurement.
{"formula": "Zr5AgSn3", "space_group": "P6_3/mcm", "property": "optical response and colour of a metal", "method": {"name": "r²SCAN", "program": "dft", "known_error": "In our tests on 21 metals, its reflectance near 633 nm missed the measured one by 4 percentage points in the median, but by 19 to 28 in copper, TiN and AuAl₂, and in an earlier test by 38 in VN."}, "notes": ["The spectrum is that of independent particles, without local fields or spin–orbit coupling. The free electrons' damping isn't calculated, but taken as 0.1 eV. The transitions between bands are smeared by 0.1 eV, and their lifetimes, which would smooth peaks and dips, are left out.", "A reflectance is a flat surface's at normal incidence, and the colour is that of its mirror reflection in daylight. They and ε are means over polarisations. The film is free-standing and has that mean ε, and the sunlight is AM1.5G. The sphere is far smaller than the wavelength, and a value for a range is a mean over photon energy.", "The lowest plasmon is taken as the first energy at which ε₁ rises through zero with an ε₂ under 2, or under 5 if that zero is sharp. The strongest peak of energy loss can lie far higher. Over 8 eV ε₁ often grazes zero, so the plasmon can be many eV wide, and another zero could have counted. Its energy hasn't been tested against measurement."], "values": {"unscreened_plasma_energy_of_free_electrons_eV": 2.58, "least_unscreened_plasma_energy_over_polarisations_eV": 1.55, "polarisation_of_plasmon_and_onset": "along c", "lowest_plasmon_eV": 16.09, "interband_onset_eV": null, "reflectance_percent": {"450 nm": 44, "550 nm": 49, "633 nm": 52, "650 nm": 52}, "permittivity_at_633_nm": {"ε1": 2.7, "ε2": 18}, "interband_ε2": {"0.5 eV": 51, "0.75 eV": 30, "1 eV": 26, "1.25 eV": 26, "1.5 eV": 22, "2 eV": 18, "3 eV": 13, "5 eV": 12}, "colour_CIELAB": {"L*": 75, "a*": 0, "b*": 6, "C*": 6}, "sunlight_absorbed_by_an_opaque_piece_percent": 47, "daylight_through_a_10_nm_film_percent": 27, "width_of_hyperbolic_range_eV": 0.0, "absorption_of_a_small_sphere_in_water_um2_per_um3": {"400 to 700 nm": 16, "700 to 1350 nm": 5.5}, "mean_interband_ε2_from_800_to_2500_nm": 29}, "structure": {"cell": {"a": 8.735, "c": 5.925}, "sites": [["Zr", "4d", "1/3", "2/3", 0], ["Zr", "6g", 0.2843, 0, 0.25], ["Ag", "2b", 0, 0, 0], ["Sn", "6g", 0.6235, 0, 0.25]], "relaxed_in": "r²SCAN", "starting_structure": "a calculated one from the Materials Cloud three-dimensional crystals database, as copied in the data set Massive Atomic Diversity"}, "ground_state": {"method": "r²SCAN", "program": "dft", "energy_above_hull_meV_per_atom": 13, "magnetic_order": "none"}, "notes_on_the_results": {"notes": ["The free electrons' plasma energy is 2.58 eV (1.6 across c and 3.9 along c). The plasmon is given for light polarised along c, where the crystal conducts best. That polarisation's ε₁ first rises through zero at 2.31 eV, but with an ε₂ of 11 that is too damped to count as a plasmon. The lowest zero that is sharp, or has little loss, is the plasmon at 16.09 eV.", "Up to 8 eV, the mean ε₂ of the transitions between bands has a local peak of 13 at 4.5 eV. For light polarised along c, the ε₂ of the transitions between bands is already over 1 at 0.3 eV, the lowest energy that is looked at, so no onset is given. A clear window, in which it stays under 1 just above the plasmon, is looked for only where the plasmon lies under 5 eV.", "At 633 nm, by axis, ε is 6.1 + 20i across c and −3.9 + 15i along c. Depending on the polarisation, it reflects 50% across c and 55% along c, a contrast of 5 points.", "The absorption of a small sphere of it in water has no strong, clear peak between 0.5 and 5 eV, but rises to 42 μm² per μm³ by 5 eV. The sphere's plasmon needs ε₁ near −3.5 and a small ε₂.", "From 0.3 eV, the lowest energy that is looked at, to 2.31 eV, ε₁ is negative for one polarisation and positive for another, and that is the widest of several such stretches. But to count as hyperbolic it has to be larger in size than ε₂ in both, and no such range is 0.05 eV wide. Within that stretch it comes nearest at 0.96 eV, where ε is 11 + 29i across c and −9.5 + 24i along c."]}, "run_times": {"this_property": ["r²SCAN single point with independent-particle optics (18 atoms, 200 k-points, 161 empty bands): 80 min on 4 vCPUs (AMD EPYC)."]}}